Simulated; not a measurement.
{"pair": "O–Kr", "atomic_numbers": [8, 36], "series": ["Short-range repulsion between O and another atom", "Short-range repulsion between Kr and another atom"], "about": "The energy of two neutral atoms as they're pushed together, over that of the separate atoms in the same method. It sets how an ion scatters and slows in plasma etching, sputtering and implantation. Each value is that of the lowest electronic state found with the nuclei at rest. A real collision can be too fast to stay in that state, and can eject electrons, and in a solid the neighbours change the last few eV.", "method": "All-electron calculations in PySCF, spin-unrestricted, with scalar relativity (spin-free X2C), Gaussian nuclei, density fitting and no spin–orbit coupling. The basis is Dyall's uncontracted all-electron triple-zeta one, to which we added even-tempered diffuse functions, and d and f functions in its gaps. It has no counterpoise correction. Of the functionals, r²SCAN is the main one, and only ωB97M-V has a term for dispersion.", "search": "At each distance r²SCAN searched the spins and the numbers of filled σ, π, δ and φ orbitals, in the like double-zeta basis, with real orbitals and the symmetry C2v. It moved one electron at a time, tried the neighbouring distances' configurations and orbitals, and tried opposite spins on the two atoms. The other methods ranked up to twelve of its configurations within 2 eV of its lowest, in that basis. Its own lowest few and each of theirs were then run in the triple-zeta basis, where each method gives its lowest. They all start from r²SCAN's orbitals, so they can miss a state that it puts higher or lacks, as where Hartree–Fock would part the two spins further, or slide into another of the same symmetry. No solution's stability was tested, so one may be a saddle point, and too high. For each free atom, up to eight within 2 eV were run in every method. A d-block atom was also run from every high-spin filling of its s and d orbitals, and of their hybrids. Under about 100 eV, Hartree–Fock then made a like search of its own for the pair, and gives the lower of its two results. MP2 and CCSD(T) weren't run on that search's states.", "correlated_methods": "CCSD(T) is unrestricted MP2 in the triple-zeta basis, plus the difference between CCSD(T) and MP2 in the double-zeta one, without its highest empty orbitals. For the pair it's the lowest over the configurations that are lowest in r²SCAN, ωB97M-V or MP2. A run with an amplitude over 0.6 has broken down, and isn't counted, for the pair or for an atom. CCSD(T) also needs the same Hartree–Fock determinant in both bases. So under 100 eV it isn't given where a jump in the difference between their MP2 correlation energies suggests otherwise, as at about 0.2% of points. MP2 and CCSD(T) correlate the outer 34 of the 44 electrons, and are given only at distances where a gap still lies between those and the rest. In MP2 tests of four heavy pairs that freeze shallow shells, that raised the repulsion by up to 4% at 20 to 110 eV, and by up to 16% at a few eV.", "formulas": "ZBL, Kr–C and Molière aren't calculations of this pair. They're the general screened Coulomb formulas that simulators of sputtering and implantation use, with the last two on Firsov's screening length, as in SDTrimSP's manual (Mutzke et al., report IPP 2019-02).", "numerical_checks": "A sample of 89 pairs was searched again, about twice as widely. Atoms with open d shells are the hardest to search, and there is one such atom in 39 of those pairs, and two in 14. Of the sample's 1845 distances, the second search was over 0.05 eV lower at 5 (at worst by 0.08 eV, for Mg–La at 2.2 Å, or 4% of its energy of 2.11 eV), and the first at 4 (at worst by 0.12 eV, for Br–Zr at 2 Å, or 7.1% of its energy of -1.67 eV). At 24 test geometries of 12 pairs, a much finer grid, exact integrals on the same density, and dropping fewer nearly dependent functions each moved r²SCAN's repulsion by at most 0.004 eV, and at most 0.7%.", "lab_check": "This sort of pair hasn't been checked against measurements, which we have only for pairs of noble gases. Pairs of noble gases missed our check against 26 curves of 14 pairs, which were fitted to the scattering of fast beams between 1954 and 1974, and mostly come from one review (Leonas, Sov. Phys. Usp. 15, 266 (1973)). At the middles of those curves, from 0.4 to 78 eV, r²SCAN's closest approach is off by a mean 5.4% (the mark was 5%, the signed mean is +3.7% and the worst 13%), CCSD(T)'s by 5.4% and the ZBL formula's by 9.7%. In its changes between pairs, of a mean 0.61 Å, r²SCAN is off by 21% (the mark was a third), with the right sign in 219 of the 222 over 0.1 Å.", "free_atoms_in_r²SCAN": {"O": {"spin": 2, "highest_filled_level_eV": -7.9}, "Kr": {"spin": 0, "highest_filled_level_eV": -9.65}}, "energies_eV": [{"distance_Å": 0.15, "r²SCAN": 9611.1, "LDA": 9600.7, "PBE0": 9609.2, "ωB97M-V": 9611.9, "Hartree–Fock": 9615.0, "MP2": 9610.5, "CCSD(T)": 9610.8, "ZBL": 9742.3, "Kr–C": 9765.6, "Molière": 9367.0}, {"distance_Å": 0.2, "r²SCAN": 5568.0, "LDA": 5558.1, "PBE0": 5566.4, "ωB97M-V": 5568.9, "Hartree–Fock": 5572.2, "MP2": 5567.5, "CCSD(T)": 5567.8, "ZBL": 5618.7, "Kr–C": 5671.8, "Molière": 5478.2}, {"distance_Å": 0.25, "r²SCAN": 3593.0, "LDA": 3582.8, "PBE0": 3592.5, "ωB97M-V": 3594.7, "Hartree–Fock": 3602.5, "MP2": 3595.5, "CCSD(T)": 3596.2, "ZBL": 3518.1, "Kr–C": 3592.1, "Molière": 3522.1}, {"distance_Å": 0.3, "r²SCAN": 2383.3, "LDA": 2374.7, "PBE0": 2382.5, "ωB97M-V": 2384.2, "Hartree–Fock": 2390.8, "MP2": 2384.1, "CCSD(T)": 2384.7, "ZBL": 2327.8, "Kr–C": 2406.0, "Molière": 2415.1}, {"distance_Å": 0.35, "r²SCAN": 1625.1, "LDA": 1617.9, "PBE0": 1624.3, "ωB97M-V": 1625.6, "Hartree–Fock": 1630.8, "MP2": 1625.1, "CCSD(T)": 1625.6, "ZBL": 1604.3, "Kr–C": 1676.3, "Molière": 1733.7}, {"distance_Å": 0.4, "r²SCAN": 1141.8, "LDA": 1135.7, "PBE0": 1141.2, "ωB97M-V": 1142.3, "Hartree–Fock": 1146.1, "MP2": 1141.9, "CCSD(T)": 1142.2, "ZBL": 1141.3, "Kr–C": 1203.1, "Molière": 1286.7}, {"distance_Å": 0.45, "r²SCAN": 825.3, "LDA": 820.2, "PBE0": 824.9, "ωB97M-V": 826.2, "Hartree–Fock": 829.0, "MP2": 825.5, "CCSD(T)": 825.8, "ZBL": 833.1, "Kr–C": 883.9, "Molière": 978.8}, {"distance_Å": 0.5, "r²SCAN": 612.6, "LDA": 607.7, "PBE0": 612.2, "ωB97M-V": 613.4, "Hartree–Fock": 615.9, "MP2": 612.8, "CCSD(T)": 613.1, "ZBL": 621.1, "Kr–C": 662.0, "Molière": 758.6}, {"distance_Å": 0.6, "r²SCAN": 357.5, "LDA": 353.1, "PBE0": 357.2, "ωB97M-V": 358.1, "Hartree–Fock": 361.8, "MP2": 357.5, "CCSD(T)": 358.1, "ZBL": 363.1, "Kr–C": 389.0, "Molière": 474.1}, {"distance_Å": 0.7, "r²SCAN": 214.6, "LDA": 211.0, "PBE0": 214.3, "ωB97M-V": 215.1, "Hartree–Fock": 218.5, "MP2": 214.5, "CCSD(T)": 215.1, "ZBL": 223.5, "Kr–C": 240.1, "Molière": 307.2}, {"distance_Å": 0.8, "r²SCAN": 126.8, "LDA": 123.9, "PBE0": 126.6, "ωB97M-V": 127.2, "Hartree–Fock": 130.0, "MP2": 126.7, "CCSD(T)": 127.2, "ZBL": 143.0, "Kr–C": 153.9, "Molière": 203.9}, {"distance_Å": 0.9, "r²SCAN": 73.87, "LDA": 71.41, "PBE0": 73.69, "ωB97M-V": 74.13, "Hartree–Fock": 76.49, "MP2": 73.73, "CCSD(T)": 74.12, "ZBL": 94.21, "Kr–C": 101.6, "Molière": 137.7}, {"distance_Å": 1.0, "r²SCAN": 42.7, "LDA": 40.57, "PBE0": 42.54, "ωB97M-V": 42.88, "Hartree–Fock": 45.09, "MP2": 42.56, "CCSD(T)": 42.91, "ZBL": 63.56, "Kr–C": 68.71, "Molière": 94.21}, {"distance_Å": 1.1, "r²SCAN": 24.56, "LDA": 22.64, "PBE0": 24.42, "ωB97M-V": 24.69, "Hartree–Fock": 26.88, "MP2": 24.41, "CCSD(T)": 24.75, "ZBL": 43.73, "Kr–C": 47.31, "Molière": 65.13}, {"distance_Å": 1.2, "r²SCAN": 14.07, "LDA": 12.29, "PBE0": 13.95, "ωB97M-V": 14.15, "Hartree–Fock": 16.43, "MP2": 13.92, "CCSD(T)": 14.26, "ZBL": 30.61, "Kr–C": 33.06, "Molière": 45.41}, {"distance_Å": 1.3, "r²SCAN": 8.05, "LDA": 6.369, "PBE0": 7.959, "ωB97M-V": 8.114, "Hartree–Fock": 10.51, "MP2": 7.903, "CCSD(T)": 8.25, "ZBL": 21.75, "Kr–C": 23.38, "Molière": 31.89}, {"distance_Å": 1.4, "r²SCAN": 4.646, "LDA": 3.039, "PBE0": 4.59, "ωB97M-V": 4.701, "Hartree–Fock": 7.217, "MP2": 4.506, "CCSD(T)": 4.857, "ZBL": 15.66, "Kr–C": 16.69, "Molière": 22.52}, {"distance_Å": 1.5, "r²SCAN": 2.771, "LDA": 1.232, "PBE0": 2.755, "ωB97M-V": 2.822, "Hartree–Fock": 5.431, "MP2": 2.655, "CCSD(T)": 2.985, "ZBL": 11.43, "Kr–C": 12.01, "Molière": 15.99}, {"distance_Å": 1.6, "r²SCAN": 1.794, "LDA": 0.322, "PBE0": 1.815, "ωB97M-V": 1.838, "Hartree–Fock": 4.482, "MP2": 1.729, "CCSD(T)": 1.999, "ZBL": 8.431, "Kr–C": 8.691, "Molière": 11.4}, {"distance_Å": 1.8, "r²SCAN": 1.205, "LDA": -0.123, "PBE0": 1.274, "ωB97M-V": 1.211, "Hartree–Fock": 3.719, "MP2": 1.327, "CCSD(T)": 1.362, "ZBL": 4.739, "Kr–C": 4.624, "Molière": 5.866}, {"distance_Å": 2.0, "r²SCAN": 1.01, "LDA": 0.2, "PBE0": 1.115, "ωB97M-V": 1.218, "Hartree–Fock": 2.138, "MP2": 1.419, "CCSD(T)": 1.378, "ZBL": 2.765, "Kr–C": 2.499, "Molière": 3.055}, {"distance_Å": 2.2, "r²SCAN": 0.421, "LDA": -0.118, "PBE0": 0.506, "ωB97M-V": 0.563, "Hartree–Fock": 1.139, "MP2": 0.711, "CCSD(T)": 0.681, "ZBL": 1.665, "Kr–C": 1.366, "Molière": 1.607}, {"distance_Å": 2.4, "r²SCAN": 0.15, "LDA": -0.237, "PBE0": 0.218, "ωB97M-V": 0.24, "Hartree–Fock": 0.59, "MP2": 0.332, "CCSD(T)": 0.32, "ZBL": 1.03, "Kr–C": 0.753, "Molière": 0.852}, {"distance_Å": 2.6, "r²SCAN": 0.034, "LDA": -0.232, "PBE0": 0.086, "ωB97M-V": 0.087, "Hartree–Fock": 0.299, "MP2": 0.141, "CCSD(T)": 0.139, "ZBL": 0.65, "Kr–C": 0.419, "Molière": 0.455}, {"distance_Å": 2.8, "r²SCAN": -0.009, "LDA": -0.186, "PBE0": 0.027, "ωB97M-V": 0.02, "Hartree–Fock": 0.149, "MP2": 0.05, "CCSD(T)": 0.053, "ZBL": 0.418, "Kr–C": 0.234, "Molière": 0.245}], "closest_approach": {"about": "The turning point of a head-on collision with that energy in the centre-of-mass frame, by interpolating each method's energies.", "values": [{"energy_eV": 1, "distance_Å": {"r²SCAN": 2.006, "LDA": 1.519, "PBE0": 2.047, "ωB97M-V": 2.079, "Hartree–Fock": 2.24, "MP2": 2.12, "CCSD(T)": 2.112, "ZBL": 2.412, "Kr–C": 2.304, "Molière": 2.349}, "formulas'_errors_in_%_of_r²SCAN's_distance": {"ZBL": 20.3, "Kr–C": 14.9, "Molière": 17.1}, "of_the_methods_but_Hartree–Fock": {"spread_in_%_of_r²SCAN's_distance": 30.0, "against_ZBL": "all stop the atoms closer together"}}, {"energy_eV": 3, "distance_Å": {"r²SCAN": 1.484, "LDA": 1.402, "PBE0": 1.482, "ωB97M-V": 1.487, "Hartree–Fock": 1.892, "MP2": 1.475, "CCSD(T)": 1.499, "ZBL": 1.969, "Kr–C": 1.94, "Molière": 2.006}, "formulas'_errors_in_%_of_r²SCAN's_distance": {"ZBL": 32.7, "Kr–C": 30.8, "Molière": 35.2}, "of_the_methods_but_Hartree–Fock": {"spread_in_%_of_r²SCAN's_distance": 6.6, "against_ZBL": "all stop the atoms closer together"}}, {"energy_eV": 10, "distance_Å": {"r²SCAN": 1.261, "LDA": 1.232, "PBE0": 1.259, "ωB97M-V": 1.262, "Hartree–Fock": 1.312, "MP2": 1.258, "CCSD(T)": 1.265, "ZBL": 1.543, "Kr–C": 1.556, "Molière": 1.639}, "formulas'_errors_in_%_of_r²SCAN's_distance": {"ZBL": 22.4, "Kr–C": 23.4, "Molière": 30.0}, "of_the_methods_but_Hartree–Fock": {"spread_in_%_of_r²SCAN's_distance": 2.6, "against_ZBL": "all stop the atoms closer together"}}, {"energy_eV": 30, "distance_Å": {"r²SCAN": 1.064, "LDA": 1.052, "PBE0": 1.063, "ωB97M-V": 1.065, "Hartree–Fock": 1.078, "MP2": 1.063, "CCSD(T)": 1.065, "ZBL": 1.206, "Kr–C": 1.228, "Molière": 1.317}, "formulas'_errors_in_%_of_r²SCAN's_distance": {"ZBL": 13.3, "Kr–C": 15.4, "Molière": 23.8}, "of_the_methods_but_Hartree–Fock": {"spread_in_%_of_r²SCAN's_distance": 1.2, "against_ZBL": "all stop the atoms closer together"}}, {"energy_eV": 100, "distance_Å": {"r²SCAN": 0.844, "LDA": 0.839, "PBE0": 0.844, "ωB97M-V": 0.845, "Hartree–Fock": 0.85, "MP2": 0.844, "CCSD(T)": 0.845, "ZBL": 0.885, "Kr–C": 0.904, "Molière": 0.984}, "formulas'_errors_in_%_of_r²SCAN's_distance": {"ZBL": 4.9, "Kr–C": 7.1, "Molière": 16.6}, "of_the_methods_but_Hartree–Fock": {"spread_in_%_of_r²SCAN's_distance": 0.7, "against_ZBL": "all stop the atoms closer together"}}, {"energy_eV": 300, "distance_Å": {"r²SCAN": 0.634, "LDA": 0.631, "PBE0": 0.634, "ωB97M-V": 0.635, "Hartree–Fock": 0.637, "MP2": 0.634, "CCSD(T)": 0.635, "ZBL": 0.638, "Kr–C": 0.653, "Molière": 0.706}, "formulas'_errors_in_%_of_r²SCAN's_distance": {"ZBL": 0.7, "Kr–C": 2.9, "Molière": 11.3}, "of_the_methods_but_Hartree–Fock": {"spread_in_%_of_r²SCAN's_distance": 0.5, "against_ZBL": "all stop the atoms closer together"}}, {"energy_eV": 1000, "distance_Å": {"r²SCAN": 0.4199, "LDA": 0.4191, "PBE0": 0.4199, "ωB97M-V": 0.42, "Hartree–Fock": 0.4205, "MP2": 0.4199, "CCSD(T)": 0.42, "ZBL": 0.4205, "Kr–C": 0.4296, "Molière": 0.446}, "formulas'_errors_in_%_of_r²SCAN's_distance": {"ZBL": 0.1, "Kr–C": 2.3, "Molière": 6.2}, "of_the_methods_but_Hartree–Fock": {"spread_in_%_of_r²SCAN's_distance": 0.2, "against_ZBL": "all stop the atoms closer together"}}, {"energy_eV": 3000, "distance_Å": {"r²SCAN": 0.2716, "LDA": 0.2712, "PBE0": 0.2716, "ωB97M-V": 0.2716, "Hartree–Fock": 0.2719, "MP2": 0.2717, "CCSD(T)": 0.2717, "ZBL": 0.2686, "Kr–C": 0.2718, "Molière": 0.2704}, "formulas'_errors_in_%_of_r²SCAN's_distance": {"ZBL": -1.1, "Kr–C": 0.1, "Molière": -0.4}, "of_the_methods_but_Hartree–Fock": {"spread_in_%_of_r²SCAN's_distance": 0.2, "against_ZBL": "all stop the atoms farther apart"}}]}, "momentum_transfer_cross_section": {"about": "The classical scattering integral of 1 − cos θ over the impact area, at that energy in the centre-of-mass frame, by our own quadrature. A calculated curve counts only where it's positive, so the pair's attraction is left out. The nuclear stopping is the energy that the moving atom loses to one at rest, integrated over the impact area, and so is that area times half its loss in a head-on collision. It's for the elements' mean masses, and leaves out electronic stopping.", "values": [{"energy_eV": 100, "area_Å²": {"r²SCAN": 2.59, "LDA": 2.57, "PBE0": 2.58, "ωB97M-V": 2.59, "Hartree–Fock": 2.61, "MP2": 2.59, "CCSD(T)": 2.59, "ZBL": 3.0, "Kr–C": 3.13, "Molière": 3.68}, "formulas'_errors_in_%_of_r²SCAN's_area": {"ZBL": 15.9, "Kr–C": 21.0, "Molière": 42.3}, "nuclear_stopping": {"O on Kr": {"energy_in_the_laboratory_eV": 119, "eV_Å²": {"r²SCAN": 83.0, "ZBL": 96.2}}, "Kr on O": {"energy_in_the_laboratory_eV": 624, "eV_Å²": {"r²SCAN": 435.0, "ZBL": 504.0}}}}, {"energy_eV": 300, "area_Å²": {"r²SCAN": 1.57, "LDA": 1.56, "PBE0": 1.57, "ωB97M-V": 1.57, "Hartree–Fock": 1.58, "MP2": 1.57, "CCSD(T)": 1.57, "ZBL": 1.62, "Kr–C": 1.7, "Molière": 2.01}, "formulas'_errors_in_%_of_r²SCAN's_area": {"ZBL": 3.3, "Kr–C": 8.0, "Molière": 27.9}, "nuclear_stopping": {"O on Kr": {"energy_in_the_laboratory_eV": 357, "eV_Å²": {"r²SCAN": 151.0, "ZBL": 156.0}}, "Kr on O": {"energy_in_the_laboratory_eV": 1871, "eV_Å²": {"r²SCAN": 791.0, "ZBL": 817.0}}}}, {"energy_eV": 1000, "area_Å²": {"r²SCAN": 0.741, "LDA": 0.738, "PBE0": 0.741, "ωB97M-V": 0.742, "Hartree–Fock": 0.744, "MP2": 0.742, "CCSD(T)": 0.742, "ZBL": 0.742, "Kr–C": 0.777, "Molière": 0.874}, "formulas'_errors_in_%_of_r²SCAN's_area": {"ZBL": 0.1, "Kr–C": 4.7, "Molière": 17.9}, "nuclear_stopping": {"O on Kr": {"energy_in_the_laboratory_eV": 1191, "eV_Å²": {"r²SCAN": 238.0, "ZBL": 238.0}}, "Kr on O": {"energy_in_the_laboratory_eV": 6238, "eV_Å²": {"r²SCAN": 1250.0, "ZBL": 1250.0}}}}, {"energy_eV": 3000, "area_Å²": {"r²SCAN": 0.329, "LDA": 0.328, "PBE0": 0.329, "ωB97M-V": 0.329, "Hartree–Fock": 0.329, "MP2": 0.329, "CCSD(T)": 0.329, "ZBL": 0.324, "Kr–C": 0.335, "Molière": 0.347}, "formulas'_errors_in_%_of_r²SCAN's_area": {"ZBL": -1.5, "Kr–C": 2.0, "Molière": 5.5}, "nuclear_stopping": {"O on Kr": {"energy_in_the_laboratory_eV": 3573, "eV_Å²": {"r²SCAN": 316.0, "ZBL": 311.0}}, "Kr on O": {"energy_in_the_laboratory_eV": 18713, "eV_Å²": {"r²SCAN": 1660.0, "ZBL": 1630.0}}}}]}, "electronic_states": {"about": "In r²SCAN. The screening is the energy as a share of the bare nuclei's repulsion. The spin is the excess of electrons with one spin over those with the other, or 2S. Where S² is well over S(S + 1), the determinant mixes several spin states, and its spin needn't be the true ground state's. Other methods' spins are given where their lowest configuration's differs. A dipole is positive if the second atom's end is. The next configuration's energy is over the lowest's, and is given only where one that was run lies within 1 eV. It has to differ in its numbers of σ, π, δ or φ electrons, or of doubly filled orbitals.", "values": [{"distance_Å": 0.15, "screening": 0.348, "electrons": "19 σ, 20 π, 5 δ", "spin": 2, "S²": 2.0, "highest_filled_level_eV": -4.15, "dipole_D": 0.11, "starts_tried": 17}, {"distance_Å": 0.2, "screening": 0.269, "electrons": "19 σ, 20 π, 5 δ", "spin": 2, "S²": 2.0, "highest_filled_level_eV": -4.06, "dipole_D": -0.1, "next_configuration_eV": 0.82, "starts_tried": 19}, {"distance_Å": 0.25, "screening": 0.217, "electrons": "20 σ, 20 π, 4 δ", "spin": 0, "S²": 0.81, "highest_filled_level_eV": -3.8, "dipole_D": -0.58, "spin_in_other_methods": {"Hartree–Fock": 2, "MP2": 2, "CCSD(T)": 2}, "next_configuration_eV": 0.98, "starts_tried": 21}, {"distance_Å": 0.3, "screening": 0.172, "electrons": "20 σ, 20 π, 4 δ", "spin": 0, "S²": 0.0, "highest_filled_level_eV": -4.21, "dipole_D": -2.47, "starts_tried": 15}, {"distance_Å": 0.35, "screening": 0.137, "electrons": "20 σ, 20 π, 4 δ", "spin": 0, "S²": 0.0, "highest_filled_level_eV": -5.2, "dipole_D": -1.39, "starts_tried": 8}, {"distance_Å": 0.4, "screening": 0.11, "electrons": "20 σ, 20 π, 4 δ", "spin": 0, "S²": 0.55, "highest_filled_level_eV": -4.6, "dipole_D": -0.33, "next_configuration_eV": 0.31, "starts_tried": 11}, {"distance_Å": 0.45, "screening": 0.0896, "electrons": "20 σ, 20 π, 4 δ", "spin": 2, "S²": 2.0, "highest_filled_level_eV": -4.14, "dipole_D": 0.08, "starts_tried": 13}, {"distance_Å": 0.5, "screening": 0.0739, "electrons": "20 σ, 20 π, 4 δ", "spin": 2, "S²": 2.0, "highest_filled_level_eV": -3.83, "dipole_D": 0.4, "spin_in_other_methods": {"LDA": 0, "ωB97M-V": 0}, "next_configuration_eV": 0.02, "starts_tried": 13}, {"distance_Å": 0.6, "screening": 0.0517, "electrons": "20 σ, 20 π, 4 δ", "spin": 0, "S²": 0.0, "highest_filled_level_eV": -4.65, "dipole_D": -2.98, "starts_tried": 5}, {"distance_Å": 0.7, "screening": 0.0362, "electrons": "20 σ, 20 π, 4 δ", "spin": 0, "S²": 0.0, "highest_filled_level_eV": -5.24, "dipole_D": -2.86, "starts_tried": 6}, {"distance_Å": 0.8, "screening": 0.0245, "electrons": "20 σ, 20 π, 4 δ", "spin": 0, "S²": 0.0, "highest_filled_level_eV": -4.99, "dipole_D": -2.3, "starts_tried": 5}, {"distance_Å": 0.9, "screening": 0.016, "electrons": "20 σ, 20 π, 4 δ", "spin": 0, "S²": 0.0, "highest_filled_level_eV": -5.07, "dipole_D": -1.51, "starts_tried": 5}, {"distance_Å": 1.0, "screening": 0.0103, "electrons": "20 σ, 20 π, 4 δ", "spin": 0, "S²": 0.0, "highest_filled_level_eV": -5.3, "dipole_D": -0.61, "starts_tried": 5}, {"distance_Å": 1.1, "screening": 0.00651, "electrons": "20 σ, 20 π, 4 δ", "spin": 0, "S²": 0.0, "highest_filled_level_eV": -5.58, "dipole_D": 0.32, "starts_tried": 5}, {"distance_Å": 1.2, "screening": 0.00407, "electrons": "20 σ, 20 π, 4 δ", "spin": 0, "S²": 0.0, "highest_filled_level_eV": -5.82, "dipole_D": 1.17, "starts_tried": 5}, {"distance_Å": 1.3, "screening": 0.00252, "electrons": "20 σ, 20 π, 4 δ", "spin": 0, "S²": 0.0, "highest_filled_level_eV": -6.02, "dipole_D": 1.89, "starts_tried": 5}, {"distance_Å": 1.4, "screening": 0.00157, "electrons": "20 σ, 20 π, 4 δ", "spin": 0, "S²": 0.0, "highest_filled_level_eV": -6.15, "dipole_D": 2.45, "starts_tried": 5}, {"distance_Å": 1.5, "screening": 0.001, "electrons": "20 σ, 20 π, 4 δ", "spin": 0, "S²": 0.0, "highest_filled_level_eV": -6.24, "dipole_D": 2.87, "starts_tried": 5}, {"distance_Å": 1.6, "screening": 0.000692, "electrons": "20 σ, 20 π, 4 δ", "spin": 0, "S²": 0.0, "highest_filled_level_eV": -6.31, "dipole_D": 3.15, "starts_tried": 7}, {"distance_Å": 1.8, "screening": 0.000523, "electrons": "20 σ, 20 π, 4 δ", "spin": 0, "S²": 0.0, "highest_filled_level_eV": -6.47, "dipole_D": 3.39, "starts_tried": 7}, {"distance_Å": 2.0, "screening": 0.000487, "electrons": "21 σ, 19 π, 4 δ", "spin": 2, "S²": 2.01, "highest_filled_level_eV": -6.87, "dipole_D": 1.43, "spin_in_other_methods": {"LDA": 0}, "next_configuration_eV": 0.37, "starts_tried": 9}, {"distance_Å": 2.2, "screening": 0.000223, "electrons": "21 σ, 19 π, 4 δ", "spin": 2, "S²": 2.01, "highest_filled_level_eV": -7.1, "dipole_D": 1.19, "starts_tried": 9}, {"distance_Å": 2.4, "screening": 8.66e-05, "electrons": "21 σ, 19 π, 4 δ", "spin": 2, "S²": 2.01, "highest_filled_level_eV": -7.34, "dipole_D": 0.88, "next_configuration_eV": 0.68, "starts_tried": 10}, {"distance_Å": 2.6, "screening": 2.16e-05, "electrons": "21 σ, 19 π, 4 δ", "spin": 2, "S²": 2.01, "highest_filled_level_eV": -7.54, "dipole_D": 0.61, "next_configuration_eV": 0.38, "starts_tried": 11}, {"distance_Å": 2.8, "screening": -6.29e-06, "electrons": "21 σ, 19 π, 4 δ", "spin": 2, "S²": 2.01, "highest_filled_level_eV": -7.68, "dipole_D": 0.41, "next_configuration_eV": 0.21, "starts_tried": 10}]}, "convergence_with_the_basis": [{"distance_Å": 0.25, "r²SCAN_eV": {"double_zeta": 3617.1, "triple_zeta": 3593.0, "quadruple_zeta": 3591.5}, "triple_over_quadruple_in_%": 0.0}, {"distance_Å": 0.6, "r²SCAN_eV": {"double_zeta": 361.1, "triple_zeta": 357.5, "quadruple_zeta": 357.0}, "triple_over_quadruple_in_%": 0.1}, {"distance_Å": 1.1, "r²SCAN_eV": {"double_zeta": 24.95, "triple_zeta": 24.56, "quadruple_zeta": 24.51}, "triple_over_quadruple_in_%": 0.2}, {"distance_Å": 1.5, "r²SCAN_eV": {"double_zeta": 2.827, "triple_zeta": 2.771, "quadruple_zeta": 2.748}, "triple_over_quadruple_in_%": 0.8}], "against_VASP": {"about": "How close VASP's PAW files can come. These are other runs than those above: r²SCAN without spin and with Fermi smearing of 0.3 eV, for the pair and its atoms, so that both codes treat spin and occupations alike. The values are free energies. VASP had its PBE-made files, a cubic box of 11 Å and the stated cutoff. Its error is against PySCF with all electrons, and includes those of its frozen cores, its overlapping spheres, its cutoff and its box, and that of PySCF's basis. The box's reached 3.5% in tests with Cs, at 3 eV. VASP's error is given as a percentage only where the all-electron repulsion is over 3 eV. A null is a run that didn't converge or finish, as VASP's may not where its spheres overlap far.", "values": [{"distance_Å": 0.7, "all_electrons_eV": 212.8, "VASP_eV": {"O and Kr at 400 eV": 207.2, "O_h_GW and Kr_GW at 900 eV": 195.7}, "error_in_%": {"O and Kr at 400 eV": -2.6, "O_h_GW and Kr_GW at 900 eV": -8.0}}, {"distance_Å": 0.8, "all_electrons_eV": 125.1, "VASP_eV": {"O and Kr at 400 eV": 126.5, "O_h_GW and Kr_GW at 900 eV": 115.5}, "error_in_%": {"O and Kr at 400 eV": 1.1, "O_h_GW and Kr_GW at 900 eV": -7.6}}, {"distance_Å": 0.9, "all_electrons_eV": 72.12, "VASP_eV": {"O and Kr at 400 eV": 75.84, "O_h_GW and Kr_GW at 900 eV": 66.93}, "error_in_%": {"O and Kr at 400 eV": 5.2, "O_h_GW and Kr_GW at 900 eV": -7.2}}, {"distance_Å": 1.0, "all_electrons_eV": 40.95, "VASP_eV": {"O and Kr at 400 eV": 44.52, "O_h_GW and Kr_GW at 900 eV": 38.43}, "error_in_%": {"O and Kr at 400 eV": 8.7, "O_h_GW and Kr_GW at 900 eV": -6.2}}, {"distance_Å": 1.1, "all_electrons_eV": 22.81, "VASP_eV": {"O and Kr at 400 eV": 25.45, "O_h_GW and Kr_GW at 900 eV": 21.8}, "error_in_%": {"O and Kr at 400 eV": 11.5, "O_h_GW and Kr_GW at 900 eV": -4.4}}, {"distance_Å": 1.2, "all_electrons_eV": 12.32, "VASP_eV": {"O and Kr at 400 eV": 14.04, "O_h_GW and Kr_GW at 900 eV": 12.06}, "error_in_%": {"O and Kr at 400 eV": 13.9, "O_h_GW and Kr_GW at 900 eV": -2.1}}, {"distance_Å": 1.3, "all_electrons_eV": 6.304, "VASP_eV": {"O and Kr at 400 eV": 7.358, "O_h_GW and Kr_GW at 900 eV": 6.332}, "error_in_%": {"O and Kr at 400 eV": 16.7, "O_h_GW and Kr_GW at 900 eV": 0.4}}, {"distance_Å": 1.4, "all_electrons_eV": 2.899, "VASP_eV": {"O and Kr at 400 eV": 3.536, "O_h_GW and Kr_GW at 900 eV": 2.986}}, {"distance_Å": 1.5, "all_electrons_eV": 1.024, "VASP_eV": {"O and Kr at 400 eV": 1.407, "O_h_GW and Kr_GW at 900 eV": 1.091}}, {"distance_Å": 1.6, "all_electrons_eV": 0.046, "VASP_eV": {"O and Kr at 400 eV": 0.276, "O_h_GW and Kr_GW at 900 eV": 0.086}}, {"distance_Å": 1.8, "all_electrons_eV": -0.565, "VASP_eV": {"O and Kr at 400 eV": -0.477, "O_h_GW and Kr_GW at 900 eV": -0.553}}, {"distance_Å": 2.0, "all_electrons_eV": -0.501, "VASP_eV": {"O and Kr at 400 eV": -0.463, "O_h_GW and Kr_GW at 900 eV": -0.498}}]}, "run_times": ["a free atom's levels in PySCF, in r²SCAN and then Hartree–Fock, to choose its frozen core, 2 runs (1 atoms): 2 to 3 s each on 16 vCPUs (AMD EPYC, Intel Xeon).", "all-electron runs of a free atom in PySCF: a search of its configurations in r²SCAN, and then LDA, PBE0, ωB97M-V, Hartree–Fock, MP2 and CCSD(T), 2 runs (1 atoms): 5 to 20 s each on 16 vCPUs (AMD EPYC, Intel Xeon).", "all-electron runs of the pair at each distance in PySCF: a search of its configurations in r²SCAN, and then LDA, PBE0, ωB97M-V, Hartree–Fock, MP2 and CCSD(T) (2 atoms): 2,447 s on 16 vCPUs (AMD EPYC).", "a search of the pair's configurations, in all-electron Hartree–Fock in PySCF (2 atoms): 106 s on 16 vCPUs (Intel Xeon).", "all-electron r²SCAN single points without spin in PySCF, of the pair and its atoms (2 atoms): 49 s on 16 vCPUs (AMD EPYC)."]}